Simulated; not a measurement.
{"material": "amorphous Si₅₈N₂₆H₁₀O₆ at 2.644 g/cm³", "family": "covalent amorphous films", "design": {"base": "Si", "second": "O", "second_percent": 6, "third": "N", "third_percent": 26, "fourth": "H", "fourth_percent": 10, "packing": 103}, "nominal_atomic_percent": {"H": 10.0, "N": 26.0, "O": 6.0, "Si": 58.0}, "method": "Learned potentials (NEPs) cooled 6 melts of about 110 atoms (starting temperature 3100 to 3700 K) at 6.8 to 28 K/ps, at the design's density. Of several coolings of each, the amorphous one of lowest energy was annealed by the learned potential PET-MAD. The amorphous ones were 6 from NEP89. r²SCAN+rVV10 then relaxed each glass's atoms at 0 K. Springs hindered gas molecules from forming while it was hot, and O from bonding to C or H. The density is an input. So fast a quench leaves far more dangling bonds than a real film has, and the composition may really crystallise or unmix. VASP then calculated the cells in r²SCAN+rVV10 at one k-point, without spin. A cell counts as relaxed if no force is over 0.15 eV/Å. A learned potential proposes how the ions follow a strain or a field, and directions in which it slides are pinned. That can leave one cell's modulus a fifth too high. The moduli are Voigt's averages, an upper bound. Neighbours are counted within 0.4 Å of the sum of their covalent radii but not across four-membered rings, and their means are over the atoms other than hydrogen. The mean bond length averages each kind of bond's median, and leaves out bonds to hydrogen. The formation energy is from the elements' crystals and molecules, whose runs had their own cutoff and k-meshes, with no correction. The electrons' responses are plain r²SCAN's. The spectrum is of independent electrons on a finer mesh, with the empty bands raised by HSE06's shift. The index is at 633 nm, from ε∞ in a finite field, with that spectrum's dispersion. A defect's absorption can pull a cell's index below √ε∞.", "check_against_measurements": {"summary": "Against measurements on deposited films, at their measured densities, this method's mean error, and its root-mean-square error in a change, were: Young's modulus 15% high and 31% (9 cases, and 4 with no value); index 31% high and 76% (10 cases, and 7 with no value); dielectric constant κ 4% low and 23% (13 cases, and 1 with no value). Over amorphous materials of all sorts, they were 1% high and 2% for 50 bond lengths, and 1% high and 13% for 53 coordination numbers. The index did no better than predicting no change. No formation energy or thermal conductivity was compared.", "properties": {"Young's modulus": {"bar": "missed, with an error in a change of 31%, against a bar of 22% and 143% for predicting no change", "least_change_taken_as_resolved": "37%"}, "dielectric constant κ": {"bar": "missed, with an error in a change of 23%, against a bar of 15% and 40% for predicting no change", "least_change_taken_as_resolved": "27%"}, "mean bond length": {"bar": "missed, with an error in a change of 2.7% among films, against a bar of 2% and 22% for predicting no change", "least_change_taken_as_resolved": "4%"}, "mean coordination number": {"bar": "missed, with an error in a change of 13% (15% among films), against a bar of 10% and 69% for predicting no change", "least_change_taken_as_resolved": "17%"}}, "failed": {"refractive index": "an error in a change of 76%, against a bar of 3.5% and 18% for predicting no change"}}, "density_g_per_cm3": {"mean": 2.644, "standard_error": 0.0, "cells": 6}, "youngs_modulus_gpa": {"mean": 149.45, "standard_error": 3.014, "cells": 6}, "mean_coordination": {"mean": 3.585, "standard_error": 0.018, "cells": 6}, "mean_bond_length_angstrom": {"mean": 1.988, "standard_error": 0.005, "cells": 6}, "formation_energy_ev_per_atom": {"mean": -0.591, "standard_error": 0.011, "cells": 6}, "pressure_gpa": {"mean": 3.061, "standard_error": 0.502, "cells": 6}, "reuss_lower_bound_on_youngs_modulus_gpa": 146.044, "neighbours": {"H": {"N": {"number": 0.061, "median_distance_angstrom": 1.021}, "Si": {"number": 0.985, "median_distance_angstrom": 1.477}}, "N": {"H": {"number": 0.023, "median_distance_angstrom": 1.021}, "Si": {"number": 2.983, "median_distance_angstrom": 1.739}}, "O": {"Si": {"number": 2.0, "median_distance_angstrom": 1.633}}, "Si": {"H": {"number": 0.17, "median_distance_angstrom": 1.477}, "N": {"number": 1.339, "median_distance_angstrom": 1.739}, "O": {"number": 0.209, "median_distance_angstrom": 1.633}, "Si": {"number": 2.292, "median_distance_angstrom": 2.345}}}, "notes_on_the_results": {"remarks": ["Cell 1 gave no response to a field. Its ε∞ was very uneven or far too large, as a level in the gap can make it, and is left out.", "Cell 2 gave no response to a field. Its ε∞ was very uneven or far too large, as a level in the gap can make it, and is left out.", "Cell 3 gave no response to a field. Its ε∞ was very uneven or far too large, as a level in the gap can make it, and is left out.", "Cell 4 gave no response to a field. The electrons didn't reach self-consistency.", "HSE06's highest filled and lowest empty levels at Γ, which may be a defect's, lie 0.55, 0.37, 0.50, 0.30 eV apart in the cells. It puts the six levels on each side of the gap 0.40 eV further apart, on average, than r²SCAN does."]}, "run_times": ["melt and quenches on learned NEPs in LAMMPS, and an anneal on PET-MAD-S 1.6, 6 runs (107 to 112 atoms): 3,084 to 7,433 s each on 4 vCPUs (AMD EPYC, Intel Xeon).", "r²SCAN+rVV10 relaxation in VASP, 6 runs (107 to 112 atoms): 451 to 1,254 s each on 16 vCPUs (AMD EPYC, Intel Xeon).", "r²SCAN response to a field in VASP, 3 runs (107 to 111 atoms): 1,071 to 2,158 s each on 16 vCPUs (Intel Xeon).", "a step, with no result: 9,504 s on 16 vCPUs (AMD EPYC).", "r²SCAN+rVV10 force constants in VASP, 3 runs (107 to 111 atoms): 543 to 1,383 s each on 16 vCPUs (AMD EPYC).", "r²SCAN+rVV10 elastic constants in VASP, 6 runs (107 to 112 atoms): 907 to 1,703 s each on 16 vCPUs (AMD EPYC, Intel Xeon).", "HSE06 levels in VASP, 4 runs (107 to 111 atoms): 107 to 140 s each on 16 vCPUs (AMD EPYC, Intel Xeon).", "r²SCAN optical spectrum in VASP, 4 runs (107 to 111 atoms): 459 to 592 s each on 16 vCPUs (AMD EPYC).", "r²SCAN response to a field in VASP, with no result: 7,007 s on 16 vCPUs (AMD EPYC)."]}